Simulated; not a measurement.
{"series": "Loss of X from SiHX3 as a radical, in the gas", "what_changes": "the ligand X", "about": "These values are gathered from the members' own records, and the series may have further members that aren't given here. A pair of members is compared in the methods that have both. The methods disagree on it if two put it in opposite orders, each by more than any stated margin, and it's otherwise too close to tell if one is within that margin. Signs are counted likewise. A percentage is null where the mean size is within the margin. Agreement between methods doesn't show that they're right.", "quantities": [{"quantity": "the reaction's enthalpy at 298 K, in kJ/mol", "methods_and_checks": ["Single points, in Gaussian bases, on PBE0-D3(BJ) structures, with shared vibrational and spin–orbit terms. CCSD(T) is in a triple-zeta basis, with MP2's correction to quadruple zeta. A member may never have been made. The check that follows covers only the members that are marked as within it. On 36 measured main-group bond enthalpies (nearly all to H, halogens or alkyls, and none of them to Ga or In), ωB97M-V is off by a mean of 10 kJ/mol (3.1%), and passes the marks that were set beforehand."], "members": [{"member": "SiHMe3 (X = Me)", "note": "It's within the check.", "ωB97M-V": 390.3, "PBE0-D3(BJ)": 368.9, "r²SCAN-D4": 352.7, "ωB97M(2)": 388.8, "CCSD(T)": 379.6}, {"member": "SiHEt3 (X = Et)", "note": "It's within the check.", "ωB97M-V": 370.5, "PBE0-D3(BJ)": 346.4, "r²SCAN-D4": 329.4, "ωB97M(2)": 370.0, "CCSD(T)": 362.8}, {"member": "SiHF3 (X = F)", "note": "It's within the check.", "ωB97M-V": 679.7, "PBE0-D3(BJ)": 652.8, "r²SCAN-D4": 663.3, "ωB97M(2)": 677.0, "CCSD(T)": 684.8}, {"member": "SiHCl3 (X = Cl)", "note": "It's within the check.", "ωB97M-V": 467.1, "PBE0-D3(BJ)": 449.8, "r²SCAN-D4": 448.8, "ωB97M(2)": 463.4, "CCSD(T)": 457.2}, {"member": "SiHBr3 (X = Br)", "note": "It's within the check.", "ωB97M-V": 373.8, "PBE0-D3(BJ)": 368.0, "r²SCAN-D4": 365.9, "ωB97M(2)": 381.1, "CCSD(T)": 377.4}, {"member": "SiH(NMe2)3 (X = NMe2, dimethylamido)", "ωB97M-V": 410.5, "PBE0-D3(BJ)": 381.2, "r²SCAN-D4": 365.3, "ωB97M(2)": 411.7, "CCSD(T)": 408.0}, {"member": "SiH(OMe)3 (X = OMe, methoxo)", "ωB97M-V": 507.7, "PBE0-D3(BJ)": 475.9, "r²SCAN-D4": 471.5, "ωB97M(2)": 510.3, "CCSD(T)": 514.8}], "agreement": {"margin": 4.0, "all methods": {"on_each_member's_sign": {"agree": 7, "disagree": 0}, "on_each_pair's_order": {"agree": 18, "disagree": 1, "too_close_to_tell": 2}}, "PBE0-D3(BJ) against ωB97M-V": {"on_each_member's_sign": {"agree": 7, "disagree": 0}, "on_each_pair's_order": {"agree": 19, "disagree": 0, "too_close_to_tell": 2}, "mean_difference": -22.4, "mean_absolute_difference_as_percent_of_the_mean_size": 4.9, "mean_absolute_difference_in_changes_between_members_as_percent_of_their_mean_size": 8.4}, "r²SCAN-D4 against ωB97M-V": {"on_each_member's_sign": {"agree": 7, "disagree": 0}, "on_each_pair's_order": {"agree": 18, "disagree": 1, "too_close_to_tell": 2}, "mean_difference": -29.0, "mean_absolute_difference_as_percent_of_the_mean_size": 6.3, "mean_absolute_difference_in_changes_between_members_as_percent_of_their_mean_size": 14.2}, "ωB97M(2) against ωB97M-V": {"on_each_member's_sign": {"agree": 7, "disagree": 0}, "on_each_pair's_order": {"agree": 20, "disagree": 0, "too_close_to_tell": 1}, "mean_difference": 0.386, "mean_absolute_difference_as_percent_of_the_mean_size": 0.6, "mean_absolute_difference_in_changes_between_members_as_percent_of_their_mean_size": 3.6}, "CCSD(T) against ωB97M-V": {"on_each_member's_sign": {"agree": 7, "disagree": 0}, "on_each_pair's_order": {"agree": 19, "disagree": 0, "too_close_to_tell": 2}, "mean_difference": -2.14, "mean_absolute_difference_as_percent_of_the_mean_size": 1.5, "mean_absolute_difference_in_changes_between_members_as_percent_of_their_mean_size": 7.4}}}, {"quantity": "the length of the bond that breaks, in Å", "methods_and_checks": ["Relaxed in PBE0-D3(BJ), in the DFT code. On 33 measured gas-phase bond lengths, PBE0-D3(BJ) is off by a mean of 0.009 Å (0.5%), and passes the marks that were set beforehand."], "members": [{"member": "SiHMe3 (X = Me)", "PBE0-D3(BJ)": 1.873}, {"member": "SiHEt3 (X = Et)", "PBE0-D3(BJ)": 1.882}, {"member": "SiHF3 (X = F)", "PBE0-D3(BJ)": 1.573}, {"member": "SiHCl3 (X = Cl)", "PBE0-D3(BJ)": 2.03}, {"member": "SiHBr3 (X = Br)", "PBE0-D3(BJ)": 2.196}, {"member": "SiH(NMe2)3 (X = NMe2, dimethylamido)", "PBE0-D3(BJ)": 1.72}, {"member": "SiH(OMe)3 (X = OMe, methoxo)", "PBE0-D3(BJ)": 1.636}]}]}